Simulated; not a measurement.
{"formula": "Mg4RhPtSi2", "space_group": "P-6m2", "property": "plasma frequency and Fermi velocity", "method": {"name": "r²SCAN", "program": "The DFT code and BoltzTraP2 26.3.1", "known_error": "In our tests on 28 metals, its plasma frequencies missed the measured ones by 13% in the median and were mostly too high, most of all in the magnets Fe and FeSn, at 1.7 and 2.6 times the measured."}, "notes": ["BoltzTraP2 interpolated the bands from 312 irreducible k-points. The sums over the Fermi surface are at 300 K, without spin–orbit coupling. The plasma frequency is Drude's, unscreened. All electrons are taken to have one mean free path λ, which isn't calculated. Correlations that make electrons heavier are left out."], "values": {"plasma_frequency_eV": 4.82, "rms_fermi_velocity_1e5_m_per_s": 9.54, "resistivity_times_mean_free_path_1e-16_ohm_m2": 20.9, "lowest_plasma_frequency_eV": 0.94, "highest_plasma_frequency_eV": 5.87, "resistivity_times_mean_free_path_along_best_axis_1e-16_ohm_m2": 14.2, "resistivity_times_mean_free_path_along_worst_axis_1e-16_ohm_m2": 381}, "structure": {"cell": {"a": 4.221, "c": 8.682}, "sites": [["Mg", "2g", 0, 0, 0.3323], ["Mg", "2h", "1/3", "2/3", 0.161], ["Rh", "1a", 0, 0, 0], ["Pt", "1d", "1/3", "2/3", 0.5], ["Si", "1e", "2/3", "1/3", 0], ["Si", "1f", "2/3", "1/3", 0.5]], "relaxed_in": "r²SCAN", "starting_structure": "a calculated one from the Open Quantum Materials Database"}, "ground_state": {"method": "r²SCAN", "program": "dft", "energy_above_hull_meV_per_atom": 0, "magnetic_order": "none"}, "notes_on_the_results": {"notes": ["The plasma frequency is 5.87 eV in the ab plane and 0.94 along c, with a root mean square of 4.82. On their own k-mesh, these sums have 0.16 states per eV and atom at the Fermi level.", "The resistivity times λ is 14.2 × 10⁻¹⁶ Ω m² in the ab plane and 381 along c, with a harmonic mean of 20.9."]}, "run_times": {"this_property": ["r²SCAN single point with band energies, 2 runs (8 atoms, 500 k-points): 16 s (bands at 64 k-points) and 24 s (bands at 150 k-points) on 4 vCPUs (AMD EPYC).", "r²SCAN single point with band energies, 3 runs (8 atoms, 500 k-points): from 13 s (bands at 312 k-points) to 17 s (bands at 320 k-points) on 16 vCPUs (AMD EPYC), summing to 45 s.", "BoltzTraP2, band interpolation and Boltzmann transport, 3 runs (8 atoms): from 7 s (5 bands, 64 irreducible k-points) to 10 s (6 bands, 312 irreducible k-points) on 4 vCPUs (AMD EPYC), summing to 24 s.", "Together these used 16 vCPU-minutes."]}}